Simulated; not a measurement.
{"material": "amorphous SiO₂/largely crystalline HfO₂ with an oxide layer of 50% Ba and 50% In, at 3.6×10¹⁴ cations/cm²", "family": "thinner and thicker dipole layers between amorphous silica and largely crystalline hafnia", "design": {"dopant": "Ba", "codopant": "In", "share": 50, "cations": 4}, "added_cations_1e14_per_cm2": {"Ba": 1.81, "In": 1.81}, "method": "Learned potentials made this structure. NEP89 quenched the two films, and PET-MAD relaxed them, and then, with every mass set to 25 u, melted the middle of the stack at 5000 K, held it at 3200 K for 4.5 ps, cooled it to 1400 K in 9 ps and then to 100 K, and relaxed it. r²SCAN at 500 eV (PAW, Γ point, dipole correction) then relaxed it for up to 12 steps, towards 0.12 eV/Å. Atoms tagged 0 stayed where the potentials put them, and those tagged 2 moved as one body. The undoped stacks' and crystalline oxides' values were calculated beforehand in the DFT code, with the same PAW files. A threshold shift is the vacuum step of a blank, which is the same stack with a layer of HfO₂, less this stack's. The blank's layer has as many cations as this one. What HSE06 adds to the blank is taken from a blank with eight. No cell was tested for whether bonds still join the silica to the hafnia.", "check_against_measurements": "At this dose the method failed its check. With La, Al and Y, mean shifts from the blank were 0.165 V off, where predicting no shift gives 0.166, though the three came out in the measured order. From the stack with no layer, which wasn't the check's zero, they were 0.05 V off. The measured values were interpolated or scaled from other doses, and the other elements and quantities are unchecked at this one. No measured shift was compared for Ba. No measured shift was compared for In.", "limits": "There is no silicon channel, gate metal or fixed charge, and the layer was put at the interface by hand. The potentials have no explicit long-range electrostatics. PET-MAD's energies favour large dipoles more than r²SCAN's do, so it probably exaggerates differences between layers. The slab's free faces can set its gap. The melt's height is fixed by an assumed volume for each oxide, which the added thickness mostly repeats.", "note": "This is one small glass. Its step scatters from glass to glass by 0.6 to 1.2 V, depending on the layer, so only the mean of many is a prediction. A state's shares are as the DFT code divides it among the atoms, and another division would give other shares.", "zero_of_the_shifts": "The blank only adds HfO₂ to HfO₂, which should shift nothing, yet its vacuum step lies 0.21 ± 0.05 V from that of the stack with no layer, for an unknown cause. So the zero of these shifts is unsure by about that much, and those from the blank were mostly more negative than the measured ones.", "threshold_shift_of_all_cells_V": {"mean": -0.468, "standard_error": 0.082, "cells": 128, "mean_from_the_stack_with_no_layer": -0.255}, "r2SCAN": {"vacuum_step_hafnia_less_silica_eV": -2.61, "slab_gap_eV": 2.884, "highest_filled_state_shares": {"O": 0.95, "Si": 0.04, "Hf": 0.0, "Ba": 0.01, "In": 0.0}, "lowest_empty_state_shares": {"O": 0.4, "Si": 0.0, "Hf": 0.6, "Ba": 0.0, "In": 0.0}, "threshold_shift_V": 2.319, "largest_force_left_eV_per_angstrom": 0.039, "dopants": {"Ba": {"effective_coordination_number": 4.97, "oxygen_bond_angstrom": 2.676, "share_of_its_oxygens_on_Si": 0.73, "share_of_its_oxygens_on_Hf": 0.45}, "In": {"effective_coordination_number": 4.12, "oxygen_bond_angstrom": 2.076, "share_of_its_oxygens_on_Si": 0.56, "share_of_its_oxygens_on_Hf": 0.56}}, "Si_O_Si_bridges": 42, "oxygens_on_one_Si": 12, "O_O_bonds": 0}, "structure_from_the_learned_potentials": {"cell_angstrom": [10.5, 10.5, 28.0], "elements": "O O O O Si O O Si O Si O Si O O O O O Si Si O O Si Si Si O Si O O O Si O O O Si Si O O O Si O Si O O Si O Si O O Si O O O O O Si O O O O O O Si O Si Si O O O Si O O Si O O Hf O O O O O Hf O Hf Hf O O O Hf Hf O Hf Hf O O Hf Hf O O O O O O O O O Hf O O Hf Hf O O O O O O O Hf O O O Hf Hf Hf O Hf Hf O O O Hf O O O Hf O O O Hf O Hf O Hf O Ba O Ba O O O In O In", "tags": "111010101100111010101010011111110101000001110000000000011001110011110001112212122212112122222111111122121221212212112121112111222212211221112122111111111", "positions_angstrom": [[4.168, 4.975, 15.189], [7.914, 7.671, 10.202], [9.625, 0.083, 11.547], [5.884, 2.443, 5.623], [0.636, 0.063, 10.931], [0.564, 1.267, 5.538], [7.123, 0.67, 12.362], [8.22, 1.629, 8.423], [8.752, 5.738, 9.171], [5.343, 5.77, 11.488], [4.979, 0.571, 7.388], [3.121, 4.092, 7.806], [10.446, 1.824, 14.964], [0.628, 9.361, 9.827], [4.964, 6.345, 12.955], [8.508, 2.124, 5.383], [1.614, 4.668, 11.13], [9.2, 8.319, 6.0], [1.554, 8.256, 9.148], [8.0, 7.351, 5.394], [5.356, 0.727, 9.957], [5.835, 0.018, 8.641], [8.303, 6.081, 10.689], [1.862, 1.843, 8.9], [3.276, 1.653, 5.754], [4.5, 7.84, 9.142], [8.32, 1.854, 10.065], [3.235, 4.99, 9.129], [9.064, 2.364, 12.637], [2.95, 3.917, 15.069], [1.185, 6.831, 12.576], [1.818, 4.295, 14.06], [7.012, 6.582, 7.671], [0.786, 6.091, 11.201], [3.934, 6.487, 6.292], [3.097, 8.512, 9.621], [9.583, 1.3, 7.62], [5.411, 6.386, 5.598], [4.66, 1.943, 6.572], [0.157, 7.94, 5.351], [6.974, 6.236, 6.07], [1.798, 10.425, 12.018], [2.948, 2.55, 10.066], [8.464, 1.227, 11.605], [1.915, 0.639, 7.808], [9.534, 1.0, 6.016], [1.792, 3.168, 7.938], [2.84, 7.321, 5.433], [8.152, 7.243, 8.631], [7.395, 0.229, 8.235], [2.162, 9.77, 5.547], [4.149, 7.168, 7.734], [7.429, 4.682, 5.751], [3.195, 5.057, 6.518], [1.643, 8.293, 5.93], [7.863, 1.962, 15.03], [4.973, 6.826, 10.327], [9.048, 9.944, 5.749], [7.467, 2.858, 7.665], [1.026, 6.846, 9.802], [4.38, 4.41, 11.364], [9.188, 2.636, 14.232], [4.41, 3.12, 7.662], [1.981, 0.748, 6.163], [3.012, 4.148, 10.49], [0.76, 1.413, 9.981], [5.664, 8.892, 8.796], [3.662, 2.519, 14.74], [7.337, 3.072, 6.057], [9.196, 7.953, 7.603], [1.437, 8.235, 7.527], [5.005, 6.254, 14.583], [4.105, 0.49, 18.168], [0.472, 8.653, 19.006], [2.238, 0.556, 22.221], [0.486, 6.955, 22.646], [5.613, 3.148, 16.97], [2.242, 9.803, 20.637], [6.218, 0.656, 16.617], [5.739, 9.81, 20.634], [9.238, 0.557, 22.219], [5.739, 7.283, 20.834], [9.228, 9.884, 18.591], [5.738, 0.56, 22.218], [7.456, 3.712, 18.815], [9.239, 8.717, 16.987], [5.738, 2.033, 20.828], [7.404, 2.254, 17.058], [7.49, 8.397, 21.117], [7.489, 4.515, 22.59], [5.738, 5.81, 22.222], [0.49, 3.142, 21.119], [3.99, 4.514, 22.594], [0.566, 3.245, 18.936], [7.403, 7.492, 16.421], [0.705, 2.03, 16.747], [6.009, 6.301, 17.697], [5.804, 8.691, 17.027], [2.23, 8.371, 17.106], [3.921, 3.352, 19.058], [0.489, 4.512, 22.591], [9.239, 7.278, 20.825], [7.744, 0.817, 18.504], [7.492, 6.957, 22.644], [7.509, 8.733, 19.032], [7.49, 3.147, 21.117], [2.239, 7.276, 20.831], [0.549, 7.0, 15.382], [3.988, 8.395, 21.121], [9.396, 4.556, 18.453], [7.489, 9.765, 22.592], [0.487, 9.762, 22.588], [9.274, 4.22, 14.48], [2.239, 2.026, 20.83], [2.283, 0.671, 16.499], [7.581, 8.757, 14.938], [3.987, 6.955, 22.649], [5.517, 4.542, 18.437], [9.24, 2.029, 20.83], [9.344, 3.044, 17.113], [4.013, 8.626, 18.992], [2.244, 4.411, 18.558], [3.988, 3.146, 21.119], [4.207, 7.462, 17.3], [3.641, 5.734, 18.126], [2.284, 9.952, 18.349], [2.238, 5.806, 22.223], [5.738, 4.561, 20.636], [3.988, 1.706, 22.645], [3.99, 9.764, 22.594], [4.284, 1.231, 16.119], [7.488, 1.707, 22.643], [9.236, 9.806, 20.634], [4.728, 0.106, 14.556], [5.931, 10.047, 18.466], [9.24, 4.555, 20.633], [0.489, 1.704, 22.649], [0.682, 5.745, 18.394], [0.232, 7.367, 17.254], [4.13, 7.472, 15.24], [9.238, 5.808, 22.217], [2.164, 3.596, 16.603], [0.49, 8.392, 21.116], [2.241, 4.554, 20.638], [4.322, 1.209, 12.019], [6.958, 5.456, 11.383], [2.09, 8.863, 14.077], [8.899, 6.151, 17.324], [6.521, 6.247, 15.105], [9.659, 5.801, 11.572], [0.216, 5.545, 13.996], [0.373, 0.576, 18.13], [6.861, 0.019, 14.364]]}, "structure_after_r2SCAN": {"cell_angstrom": [10.5, 10.5, 28.0], "elements": "O O O O Si O O Si O Si O Si O O O O O Si Si O O Si Si Si O Si O O O Si O O O Si Si O O O Si O Si O O Si O Si O O Si O O O O O Si O O O O O O Si O Si Si O O O Si O O Si O O Hf O O O O O Hf O Hf Hf O O O Hf Hf O Hf Hf O O Hf Hf O O O O O O O O O Hf O O Hf Hf O O O O O O O Hf O O O Hf Hf Hf O Hf Hf O O O Hf O O O Hf O O O Hf O Hf O Hf O Ba O Ba O O O In O In", "tags": "111010101100111010101010011111110101000001110000000000011001110011110001112212122212112122222111111122121221212212112121112111222212211221112122111111111", "positions_angstrom": [[4.624, 5.193, 15.182], [7.918, 7.641, 10.208], [9.682, 0.115, 11.541], [5.884, 2.443, 5.623], [0.688, 0.08, 10.91], [0.564, 1.267, 5.538], [7.266, 0.946, 12.334], [8.22, 1.629, 8.423], [8.792, 5.742, 9.125], [5.428, 5.731, 11.39], [4.979, 0.571, 7.388], [3.121, 4.092, 7.806], [10.893, 2.071, 14.767], [0.662, 9.336, 9.858], [5.173, 6.394, 12.841], [8.508, 2.124, 5.383], [1.614, 4.671, 11.101], [9.2, 8.319, 6.0], [1.569, 8.245, 9.129], [8.0, 7.351, 5.394], [5.395, 0.735, 9.964], [5.835, 0.018, 8.641], [8.354, 6.054, 10.646], [1.862, 1.843, 8.9], [3.276, 1.653, 5.754], [4.512, 7.833, 9.127], [8.395, 1.926, 10.026], [3.25, 4.991, 9.126], [9.383, 2.496, 12.478], [3.383, 4.189, 14.91], [1.311, 6.964, 12.344], [2.3, 4.673, 13.897], [7.012, 6.582, 7.671], [0.808, 6.109, 11.073], [3.934, 6.487, 6.292], [3.106, 8.466, 9.651], [9.583, 1.3, 7.62], [5.411, 6.386, 5.598], [4.66, 1.943, 6.572], [0.157, 7.94, 5.351], [6.974, 6.236, 6.07], [1.897, 10.519, 11.949], [2.946, 2.554, 10.066], [8.63, 1.357, 11.549], [1.915, 0.639, 7.808], [9.534, 1.0, 6.016], [1.792, 3.168, 7.938], [2.84, 7.321, 5.433], [8.152, 7.243, 8.631], [7.395, 0.229, 8.235], [2.162, 9.77, 5.547], [4.149, 7.168, 7.734], [7.429, 4.682, 5.751], [3.195, 5.057, 6.518], [1.643, 8.293, 5.93], [8.306, 2.127, 14.886], [5.032, 6.792, 10.26], [9.048, 9.944, 5.749], [7.467, 2.858, 7.665], [1.017, 6.798, 9.65], [4.405, 4.411, 11.341], [9.584, 2.805, 14.05], [4.41, 3.12, 7.662], [1.981, 0.748, 6.163], [3.017, 4.152, 10.478], [0.742, 1.42, 9.953], [5.661, 8.901, 8.804], [4.064, 2.787, 14.534], [7.337, 3.072, 6.057], [9.196, 7.953, 7.603], [1.437, 8.235, 7.527], [5.427, 6.421, 14.439], [4.54, 0.771, 17.974], [0.909, 8.94, 18.775], [2.681, 0.866, 21.982], [0.928, 7.265, 22.406], [6.048, 3.402, 16.762], [2.684, 10.113, 20.398], [6.623, 0.916, 16.402], [6.182, 10.12, 20.394], [9.68, 0.868, 21.98], [6.181, 7.593, 20.595], [9.659, 10.157, 18.351], [6.181, 0.87, 21.978], [7.89, 4.005, 18.594], [9.672, 8.981, 16.758], [6.181, 2.343, 20.588], [7.835, 2.519, 16.846], [7.932, 8.707, 20.878], [7.932, 4.825, 22.351], [6.181, 6.12, 21.983], [0.933, 3.453, 20.88], [4.432, 4.824, 22.354], [1.008, 3.533, 18.705], [7.837, 7.715, 16.179], [1.115, 2.313, 16.558], [6.435, 6.559, 17.432], [6.256, 8.943, 16.803], [2.66, 8.655, 16.873], [4.349, 3.637, 18.82], [0.931, 4.823, 22.351], [9.682, 7.588, 20.585], [8.174, 1.084, 18.275], [7.934, 7.267, 22.405], [7.948, 9.005, 18.808], [7.932, 3.457, 20.877], [2.681, 7.586, 20.592], [0.983, 7.205, 15.188], [4.43, 8.705, 20.882], [9.826, 4.838, 18.22], [7.932, 10.075, 22.353], [0.93, 10.072, 22.348], [9.635, 4.39, 14.301], [2.681, 2.336, 20.59], [2.695, 0.978, 16.349], [8.023, 8.969, 14.712], [4.429, 7.266, 22.41], [5.944, 4.815, 18.198], [9.682, 2.339, 20.59], [9.77, 3.326, 16.898], [4.45, 8.922, 18.76], [2.682, 4.714, 18.332], [4.431, 3.456, 20.88], [4.638, 7.741, 17.09], [4.083, 6.046, 17.983], [2.705, 10.239, 18.113], [2.681, 6.116, 21.983], [6.181, 4.871, 20.396], [4.431, 2.016, 22.406], [4.433, 10.074, 22.355], [4.668, 1.506, 15.938], [7.93, 2.017, 22.403], [9.679, 10.116, 20.395], [5.019, 0.276, 14.461], [6.362, 10.312, 18.227], [9.682, 4.865, 20.394], [0.931, 2.014, 22.409], [1.109, 6.026, 18.167], [0.67, 7.646, 17.031], [4.596, 7.686, 15.053], [9.681, 6.119, 21.977], [2.581, 3.862, 16.406], [0.932, 8.702, 20.877], [2.684, 4.865, 20.398], [4.477, 1.418, 11.996], [7.018, 5.344, 11.274], [2.518, 8.888, 13.772], [9.337, 6.414, 17.086], [6.975, 6.455, 14.847], [9.715, 5.839, 11.521], [0.554, 5.72, 13.856], [0.778, 0.861, 17.93], [7.156, 0.187, 14.253]]}, "run_times": ["melt and quench of 2 cells with the learned potential PET-MAD, 64 runs (153 atoms): 2,117 to 4,718 s each on 4 vCPUs (AMD EPYC, Intel Xeon).", "r²SCAN relaxation, 128 runs (153 atoms): 93 to 873 s each on 16 vCPUs (AMD EPYC, Intel Xeon).", "HSE06 single point, 4 runs (153 atoms): 339 to 853 s each on 16 vCPUs (AMD EPYC, Intel Xeon)."]}